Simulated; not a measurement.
{"property": "capture of carriers at a defect's level", "host": "hexagonal La₂O₃", "formula": "La2O3", "space_group": "P-3m1", "defect": "Al on a site of La", "symbol": "Al_La", "level": "(0/-1)", "series": ["Capture at the levels of Al_La in hexagonal La₂O₃", "Capture at the (0/-1) level of Al_La in hexagonal La₂O₃, alone and with a neighbouring defect", "Capture at the (0/-1) level of defects on a site of La in hexagonal La₂O₃", "Capture at the (0/-1) level of Al on a cation's site, in several hosts"], "method": "Every value is calculated by DFT, and not measured, in our plane-wave PAW DFT code. Each is under its method's name: the screened hybrid HSE06; DD-r²SCAN, which is r²SCAN with a share of 1/ε∞ = 0.225 of unscreened exact exchange; the middle-range hybrid HISS; or plain r²SCAN, whose gap is too narrow. The cell has 120 sites, on r²SCAN's lattice, with one mean-value k-point and smooth cutoffs centred on 510 eV (HSE06 and HISS) and 540 eV (DD-r²SCAN and r²SCAN). Each charge's start came from a search of many sites, shapes and spins in r²SCAN and HSE06, on an earlier build. HSE06 relaxed those starts. To find two states that a downhill path joins, one charge's structure is then given the other charge and relaxed. Each method relaxed both states at those spins, and followed each along the line through the minima, with closed shells kept unpolarised. Lower electronic states were searched for at both minima's structures, and not at the other points. The points take a looser SCF tolerance than the default, which moved a test's energy by under 0.2 meV. Where the carrier leaves its orbital on the defect, the difference of the two curves is extended as a straight line. Levels have Kumagai and Oba's correction (Phys. Rev. B 89, 195205), and count from that method's own band edges. The ions beyond the cell are added, as a second vibration that a point charge displaces, to the relaxation energies, Huang–Rhys factors, light, barriers and cross-sections. Cross-sections follow Alkauskas, Yan and Van de Walle (Phys. Rev. B 90, 075202), on each method's anharmonic curves. All take HSE06's electron–phonon coupling with the bands within 26 meV of the edge, uncorrected for the cell's charge, and a point charge's Sommerfeld factor at HSE06's harmonic mean mass. That analysis is by our own code. There is no spin–orbit coupling, dispersion term, vibrational entropy or narrowing of the gap by vibrations.", "lab_check": {"result": "This kind missed most of the marks that were set before it was compared with measurements. Only its levels passed. The figures are HSE06's, mostly for Si, Ge and GaN, and no gate oxide or silicon nitride was checked.", "levels": "Passed in HSE06 and DD-r²SCAN, and missed in the other two. 55 of 57 were found, and missed by 0.13 eV on average (10% of the gap), and by up to 0.67. DD-r²SCAN's missed by 0.13, HISS's by 0.18 and r²SCAN's by 0.28. Differences within a host missed by 0.14 eV, which is 90% of their mean size, though those over 0.2 eV had the right sign in 93% of pairs. The only three in oxides (Ga₂O₃ and ZnO) were all about 0.4 eV too shallow (34 to 71% of their depth). HSE06's gaps of GaN and AlN are 8% too narrow, and the other hybrids' 5 to 16% too wide. Oxides' gaps may be further off.", "relaxation_energies": "Missed. 20 were too large by 0.17 eV on average (53% of the measured mean), as an offset and not a factor, and the other hybrids' were larger still. In GaN about 0.07 eV of that comes from how the measured ones are defined. Changes within a host were good to 28%, and those over 0.1 eV had the right sign in 96% of pairs. Ten phonon energies were 37% too low, largely as they leave out the ions beyond the cell.", "light": "Missed. All 16 energies were too low, by 0.45 eV on average (17%; DD-r²SCAN's missed by 12% and HISS's by 11%) and by up to 1.3 in ZnO, though changes over 0.2 eV within a host all had the right sign. Ten widths in GaN were within 11% on average, but their order was unreliable.", "cross_sections": "Missed badly. 30 of 44 got a value. The 16 that release under three times their relaxation energy were off by a median factor of 10, and by up to 10⁵. The other 14 were off by a median factor of about 6,000, and by up to 10¹⁰ or more, nearly all too low, as were all 7 at attractive centres.", "barriers": "Missed. The cross-sections' own had a value for only 11, which missed by 0.02 eV on average, or as much as their size. Of the 16 classical barriers on the curves, 8 were under 0.1 eV, and the rest were 0.12 to 2.3 eV. So a high barrier or a small cross-section here doesn't show that the real capture is slow."}, "known_error": "A random sample, of 69 levels of 25 defects, was repeated in HSE06 in a cell about twice as large, at one k-point. In gaps over 2 eV the levels moved by 0.3% of the gap on average, the relaxation energies by 1.5% of their mean and the barriers by 5% of theirs. In narrower gaps those were 1.3%, 7% and 27%, the last mostly in a few cases. Cross-sections typically moved under twofold, but at worst by over 10⁵ (in Ge). By the later, fuller set of those repeats, about one in nine distances between the minima, and one in seven Huang–Rhys factors, moved by 10% or more. Searching 26 crossings in all coordinates changed their barriers by about 20% of their mean, and lowered 5 by over 0.1 eV. In a small cell, VASP's HSE06 repeated 172 sums of the two relaxation energies to 0.3% of their mean in the wider gaps, and to 0.5% in the narrower. In one more it ended in another electronic state, and was 55% higher. A barrier that rests on an extended curve is rough. Searching 61 defects again, with three times the random moves, found a lower state at 7 of their 183 stable charges (4%).", "definitions": "Q is the mass-weighted distance along the straight line from the higher charge's minimum (x = 0) to the lower's (x = 1). A charge's relaxation energy is its energy at the other's structure above its own minimum. Its phonon energy is from the cell's curvature along Q about that minimum, and its Huang–Rhys factor counts the phonons in its relaxation. A barrier on the curves is the least classical energy at which the two states meet, with the carrier at its band's edge. Tunnelling or a crossing off the line can make a real activation energy far lower, and a repulsive centre's field adds to it. Marcus's is (released − λ)²/4λ, for the mean relaxation energy λ, where the two are within twofold. A capture is inverted if it releases more than the final charge's relaxation energy. Light's energies are vertical ones, between the level and that band's edge. They're given where they lie in the gap and both charges keep the carrier on the defect, and don't show that it glows. A width is at half height, for a Gaussian. It takes one vibration along the line for all those in the cell, and so is narrower than they would give wherever soft and stiff ones both take part. A cross-section is for direct capture by many phonons alone, into one final structure, and is the coefficient over √(3kT/m), with the density-of-states mass. It leaves out capture through excited or hydrogen-like states, other vibrations, Auger capture and light, so a real one can be far larger. The carrier is taken to be in its band, though many oxides trap holes by themselves. A host's atom between the sites, with an empty site beside it, has sometimes just swung aside by about 1 Å, with its bonds whole. A small v is a vacancy.", "notes_with_values_in_HSE06_unless_they_name_another_method": ["In this host HSE06 traps a hole with no defect, about 0.29 eV from its band's edge. So a defect binds one only by as much as its level is deeper than that."], "band_gap_eV": {"HSE06": 5.24, "DD-r²SCAN": 6.03, "HISS": 5.89, "r²SCAN": 4.23}, "level_above_valence_band_eV": {"HSE06": 4.81, "DD-r²SCAN": 5.32, "HISS": 5.47, "r²SCAN": 4.05}, "distance_between_the_minima_u½Å": {"HSE06": 3.02, "DD-r²SCAN": 2.94, "HISS": 2.96, "r²SCAN": 2.69}, "longest_move_of_an_atom_Å": {"HSE06": 0.15, "DD-r²SCAN": 0.15, "HISS": 0.15, "r²SCAN": 0.14}, "part_of_each_relaxation_energy_from_ions_beyond_the_cell_eV": 0.31, "states": [{"charge": 0, "net_spin_μB": 0, "structure_in_HSE06": "One Al lies 0.89 Å from a 7-fold site of La, with 4 O at 1.79 to 1.81 Å.", "relaxation_energy_eV": {"HSE06": 1.05, "DD-r²SCAN": 1.09, "HISS": 1.12, "r²SCAN": 0.94}, "phonon_energy_meV": {"HSE06": 26, "DD-r²SCAN": 28, "HISS": 28, "r²SCAN": 27}, "Huang_Rhys_factor": {"HSE06": 33.0, "DD-r²SCAN": 33.0, "HISS": 34.0, "r²SCAN": 28.0}}, {"charge": -1, "net_spin_μB": 1, "structure_in_HSE06": "One Al lies 0.90 Å from a 7-fold site of La, with 4 O at 1.79 to 1.81 Å.", "relaxation_is_a_rough_one_from_an_extended_curve_in": "HSE06, DD-r²SCAN, HISS and r²SCAN", "relaxation_energy_eV": {"HSE06": 0.89, "DD-r²SCAN": 0.97, "HISS": 0.94, "r²SCAN": 0.81}, "phonon_energy_meV": {"HSE06": 25, "DD-r²SCAN": 27, "HISS": 27, "r²SCAN": 25}, "Huang_Rhys_factor": {"HSE06": 28.0, "DD-r²SCAN": 29.0, "HISS": 28.0, "r²SCAN": 25.0}}], "electron_capture": {"reaction": "Al_La(0) + e⁻ → Al_La(-1)", "centre": "neutral", "energy_released_eV": {"HSE06": 0.43, "DD-r²SCAN": 0.72, "HISS": 0.42, "r²SCAN": 0.18}, "barrier_rests_on_an_extended_curve_in": "DD-r²SCAN and r²SCAN", "barrier_on_the_curves_eV": {"HSE06": 0.07, "DD-r²SCAN": 0.02, "HISS": 0.09}, "Marcus's_barrier_eV": {"HSE06": 0.08, "DD-r²SCAN": 0.02, "HISS": 0.09, "r²SCAN": 0.14}, "absorbed_light_that_frees_the_carrier_eV": {"HSE06": 1.48, "DD-r²SCAN": 1.81, "HISS": 1.54, "r²SCAN": 1.12}, "direct_multiphonon_cross_section_at_300_K_cm²": {"HSE06": 2e-15, "DD-r²SCAN": 1.5e-14, "HISS": 1.1e-15, "r²SCAN": 1.4e-16}, "its_range_among_the_hybrids_in_decades": 1.1, "in_HSE06": {"coupling_eV_per_u½Å": 0.036, "coupling_taken_at": "Al_La(-1)", "Sommerfeld_factor_at_300_K": 1.0, "coefficient_at_300_K_cm³_per_s": 2.3e-08, "cross_section_cm²": {"150 K": 1e-15, "450 K": 2.7e-15}, "its_activation_energy_near_300_K_eV": 0.02}}, "hole_capture": {"reaction": "Al_La(-1) + h⁺ → Al_La(0)", "centre": "attractive", "energy_released_eV": {"HSE06": 4.81, "DD-r²SCAN": 5.32, "HISS": 5.47, "r²SCAN": 4.05}, "barrier_on_the_curves_eV": {"HSE06": "over 2.5", "DD-r²SCAN": "over 2.5", "HISS": "over 2.5", "r²SCAN": "over 2.5"}, "Marcus's_barrier_eV": {"HSE06": "over 2.5", "DD-r²SCAN": "over 2.5", "HISS": "over 2.5", "r²SCAN": "over 2.5"}, "emitted_light_eV": {"HSE06": 3.76, "DD-r²SCAN": 4.23, "HISS": 4.36, "r²SCAN": 3.11}, "its_width_at_0_K_eV": {"HSE06": 0.47, "DD-r²SCAN": 0.48, "HISS": 0.48, "r²SCAN": 0.46}, "doubts_on_the_cross_section": "In HSE06 the capture releases over three times its relaxation energy, where one vibration gives far too little, and other routes usually take over. An attractive centre often captures much faster through its hydrogen-like states.", "direct_multiphonon_cross_section_at_300_K_cm²": {"HSE06": "under 1e-24", "DD-r²SCAN": "under 1e-24", "HISS": "under 1e-24", "r²SCAN": "under 1e-24"}, "in_HSE06": {"coupling_eV_per_u½Å": 0.0042, "coupling_taken_at": "Al_La(-1)", "Sommerfeld_factor_at_300_K": 8.5}}, "agreement_between_methods": {"the_level_lies": {"in the gap's upper half": "HSE06, DD-r²SCAN, HISS and r²SCAN"}, "the_lower_barrier_on_the_curves_is": {"the electron's": "HSE06, DD-r²SCAN, HISS and r²SCAN"}, "the_electron's_capture_is": {"not inverted": "HSE06, DD-r²SCAN, HISS and r²SCAN"}, "the_hole's_capture_is": {"inverted": "HSE06, DD-r²SCAN, HISS and r²SCAN"}, "range_of_λ_among_the_hybrids_as_percent_of_its_mean": 6}, "atoms_in_HSE06": {"orbital_that_takes_the_carrier": "By Löwdin's projections at x = 0.5 and one k-point, which can make like atoms differ, it has 16% on La4 (mostly d), 16% on La5 (mostly d), 15% on La2 (mostly d), 10% on La8 (mostly d), 8% on La7 (mostly d) and 8% on La6 (mostly d), and 36% on the half of the atoms that is furthest from the defect.", "bonds_and_near_distances_that_change_most_Å_from_0_to_-1": ["La2–O7 2.702 → 2.844", "O9–La4 2.819 → 2.957", "La2–O8 2.751 → 2.885", "La5–O10 2.823 → 2.942", "La7–O12 2.730 → 2.841", "La6–O11 2.691 → 2.788"], "columns": "atom | place at x = 0, in Å from the defect's middle | move to x = 1, in Å | moments at x = 0 and 1, in μB", "nearest_atoms": ["Al1 | 0.00 0.00 0.00 | -0.02 -0.01 -0.01 | 0.00 0.01", "O1 | 0.00 -1.78 0.23 | -0.01 -0.01 -0.01 | 0.00 0.00", "O2 | 1.54 0.89 0.23 | -0.03 -0.02 0.02 | 0.00 0.02", "O3 | -1.54 0.89 0.23 | -0.01 0.00 -0.01 | 0.00 0.00", "O4 | 0.00 0.00 -1.81 | 0.02 0.02 -0.01 | 0.00 0.00", "La1 | -2.00 1.14 -2.34 | 0.01 0.01 -0.01 | 0.00 0.00", "La2 | 2.00 1.14 -2.34 | 0.07 0.04 0.07 | 0.00 0.15", "La3 | 0.00 -2.30 -2.35 | 0.01 0.01 -0.01 | 0.00 0.00", "La4 | 1.88 3.32 0.88 | 0.04 -0.04 -0.06 | 0.00 0.15", "La5 | 3.82 -0.04 0.89 | -0.01 0.05 -0.05 | 0.00 0.15", "O5 | 3.87 0.02 -1.52 | 0.02 -0.13 -0.07 | 0.00 0.03", "O6 | 1.96 3.33 -1.54 | -0.10 0.08 -0.07 | 0.00 0.03", "O7 | 2.04 -1.16 -3.76 | -0.02 -0.05 -0.05 | 0.00 0.00", "O8 | 0.00 2.33 -3.81 | -0.05 0.02 -0.04 | 0.00 0.00", "La6 | 5.88 1.10 -2.18 | -0.04 0.01 0.04 | 0.00 0.09", "La7 | 3.92 4.52 -2.19 | 0.00 -0.05 0.04 | 0.00 0.09", "O9 | 1.96 5.69 2.40 | 0.01 0.07 0.03 | 0.00 0.00", "O10 | 5.90 -1.17 2.42 | 0.04 -0.04 0.04 | 0.00 0.00", "La8 | 5.89 3.39 0.86 | -0.06 -0.04 -0.02 | 0.00 0.09", "O11 | 5.85 -1.14 -3.67 | 0.04 -0.06 -0.03 | 0.00 0.00", "O12 | 1.95 5.65 -3.71 | -0.03 0.06 -0.04 | 0.00 0.00"]}, "curves_in_HSE06": {"columns": "x | Q in u½Å | the cell's energy in eV above its own minimum, of Al_La(0) | of Al_La(-1). Brackets mark a point that the curve leaves out, as one charge's electrons are changing their state there or before it, and a dash one that wasn't obtained.", "points": ["-1.85 | -5.60 | 2.603 | (2.919)", "-1.36 | -4.12 | 1.402 | (1.771)", "-0.89 | -2.70 | 0.601 | (1.018)", "-0.43 | -1.31 | 0.140 | (0.599)", "0.00 | 0.00 | 0.000 | (0.488)", "0.25 | 0.76 | 0.047 | 0.347", "0.50 | 1.51 | 0.187 | 0.167", "0.75 | 2.27 | 0.420 | 0.044", "1.00 | 3.02 | 0.745 | 0.000", "1.46 | 4.40 | 1.574 | 0.151", "1.90 | 5.75 | 2.680 | 0.607", "2.36 | 7.14 | 4.112 | 1.404", "2.84 | 8.59 | 5.925 | 2.602"]}, "host_crystal": {"primitive_cell_Å": ["3.9352 0.0000 0.0000", "-1.9676 3.4080 0.0000", "0.0000 0.0000 6.1270"], "supercell_matrix": [[2, 4, 0], [2, -2, 0], [-1, -2, -2]], "nearest_image_Å": 13.6, "means_over_directions_in_r²SCAN": {"optical_permittivity": 4.45, "static_permittivity": 26.2, "mean_longitudinal_optical_phonon_meV": 64}, "masses_of_one_band_and_valley_in_HSE06": {"electron": {"density_of_states": 1.0, "harmonic_mean": 1.0}, "hole": {"density_of_states": 2.3, "harmonic_mean": 1.9}}}, "notes_on_the_results": {"notes_with_values_in_HSE06_unless_they_name_another_method": ["The carrier lies on a few of the host's atoms, with much of it far from the defect. So this is probably the host's own polaron, held at most by the defect's charge and strain."]}, "run_times": ["HSE06 relaxation and search for lower electronic states in our DFT code, 3 runs (120 atoms): 22 to 25 s each on one H100.", "HSE06 in our DFT code: both charges' relaxations, the points of both curves, and the searches for lower electronic states (120 atoms): 234 s on one H100.", "HSE06 relaxation of the perfect supercell, and band edges in the primitive cell, in our DFT code (120 atoms): 19 s on one H200.", "HSE06 electron–phonon couplings with the band edges in our DFT code (120 atoms): 135 s on one H100.", "DD-r²SCAN in our DFT code: both charges' relaxations, the points of both curves, and the searches for lower electronic states (120 atoms): 210 s on one H100.", "DD-r²SCAN relaxation of the perfect supercell, and band edges in the primitive cell, in our DFT code (120 atoms): 19 s on one H200.", "HISS in our DFT code: both charges' relaxations, the points of both curves, and the searches for lower electronic states (120 atoms): 206 s on one H100.", "HISS relaxation of the perfect supercell, and band edges in the primitive cell, in our DFT code (120 atoms): 31 s on one H200.", "r²SCAN in our DFT code: both charges' relaxations, the points of both curves, and the searches for lower electronic states (120 atoms): 1,170 s on 32 vCPUs (Intel Xeon).", "r²SCAN relaxation of the perfect supercell, and band edges in the primitive cell, in our DFT code (120 atoms): 18 s on 32 vCPUs (AMD EPYC)."]}